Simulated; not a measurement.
{"formula": "Sr2InTaO6", "space_group": "C2/m", "property": "point defect", "of": {"defect": "Pm on Sr's site"}, "method": {"name": "HSE06 supercell at one k-point, with the atoms held where r²SCAN left them after a search in PBEsol, and corrected for its size, with the 4f electrons of Pm held in the core, as many as Pm³⁺ has", "program": "VASP 6.6.1, with our DFT code for the band gap and the permittivities, and pydefect 0.10.1 for the correction", "known_error": "This sort of defect wasn't checked systematically, but donors' levels deeper than 0.1 eV were 0.3 eV from measured ones on average, and anion vacancies' 0.5 eV; any level at which the 4f shell of Pm gains or loses an electron is missing, and so is any charge that needs one."}, "notes": ["Charges from +1 to −1 were calculated, in a supercell of 60 atoms whose images lie 9.9 Å apart. There, at one mean-value k-point, away from Γ, VASP relaxed eleven defect structures with PBEsol, and then, with r²SCAN, the best at each charge that the defect held. A relaxation stops, often at its first step in the second functional, once it is predicted to gain under 4 meV more in the first or 8 meV in the second, and that gain is counted. One that runs out of steps may have up to 50 meV left. The size correction (after Kumagai and Oba) uses a static permittivity of 18 to 32 by axis.", "This Pm has its usual valence at a charge of +1, so at −1 the last electrons may be trapped on the host's atoms beside it. Only the nearest neighbours are listed, so longer bonds may be left out.", "In such a compound of Ta, HSE06's gap may be too wide as well as too narrow, and the levels' depths err with it.", "The remaining notes are on the crystal's structure and ground state.", "In a wide-gap oxide of Ti, V, Nb, Ta, Mo or W, the gap in r²SCAN is typically 0 to 15% below the measured edge of absorption, by our tests."], "caution": "Some of these results are doubtful; see the notes after them.", "structure": {"cell": {"a": 9.923, "b": 5.746, "c": 5.785, "beta": 125.39}, "sites": [["Sr", "4i", 0.2495, 0, 0.7412], ["In", "2a", 0, 0, 0], ["Ta", "2d", 0, 0.5, 0.5], ["O", "4i", 0.261, 0, 0.1848], ["O", "8j", 0.0415, 0.2585, 0.3029]], "relaxed_in": "r²SCAN", "starting_structure": "a calculated one from the Materials Project"}, "values": {"host_band_gap_eV": 5.72, "stable_charges": [1, -1], "transition_levels": [{"charges": "+1/-1", "above_valence_band_eV": 5.06, "below_conduction_band_eV": 0.66}]}, "ground_state": {"method": "r²SCAN", "program": "our DFT code", "energy_above_hull_meV_per_atom": 0, "magnetic_order": "none"}, "notes_on_the_results": {"notes": ["VASP then ran HSE06 on four of the defect's structures and on the perfect cell, with the atoms held. Those are the states that were stable in r²SCAN or might become so, and the hybrid hasn't tested any other charge. The valence-band top is the perfect cell's highest level, moved by r²SCAN's step from its k-point to the true top, and the gap of 5.7 eV is HSE06's by our DFT code. These values leave out spin–orbit coupling, which narrows the ground state's gap by 0.02 eV.", "As the Fermi level rises through the gap, the defect's charge goes from +1 to −1. (+1/−1) lies 5.06 eV above the valence-band top and 0.66 eV below the conduction-band bottom. It takes more than one electron at once (negative U), and there the charge 0 lies 0.41 eV higher.", "Counting from the valence-band top, the study from r²SCAN's energies, in the same gap, has (+1/0) at 5.11 eV; (0/−1) at 5.17 eV. That study's energy at a charge of 0 isn't plain r²SCAN's, whose self-interaction tends to spread a carrier. The trapped electron's energy is taken from its orbital, as calculated in the same structure without that carrier.", "At a charge of +1, it has 7 O at 2.39 to 2.91 Å, where Sr had 7 O at 2.50 to 2.92 Å. At a charge of −1, it has 7 O at 2.23 to 2.69 Å, where Sr had 7 O at 2.50 to 2.92 Å (of which 1 O is now 3.66 Å away), and lies 0.3 Å off the site, and one O atom has moved 0.8 Å towards the defect's site.", "With self-interaction taken out, the study in r²SCAN traps an electron 0.61 eV from the conduction-band bottom, at a charge of 0. Methods can differ by half an eV or more on such a carrier, even on one structure.", "At a charge of −1 at least one starting structure didn't settle, or rearranged the whole cell, and is left out. The 4f electrons of Pm are held in the core, so any band edge, level or trapping that they would bring is left out.", "Another form of this crystal is 4 meV per atom lower, so this one may be unstable to a distortion that this supercell can't hold."]}, "run_times": {"this_property": ["Our DFT code, r²SCAN single point (10 atoms, 4×4×4 k-mesh): 10 s on 4 vCPUs (AMD EPYC).", "Our DFT code, HSE06 single point with band energies (10 atoms, 48 k-points, bands at 4 k-points): 37 s on 16 vCPUs (AMD EPYC).", "Our DFT code, r²SCAN single point with band energies (10 atoms, 5×5×5 k-mesh, bands at 4 k-points): 11 s on 4 vCPUs (AMD EPYC).", "Our DFT code, r²SCAN DFPT Γ-point phonons, permittivity and Born charges with their ground state (10 atoms, 4×4×4 k-mesh, further k-points of its own for the field's response): 16 s on 16 vCPUs (AMD EPYC).", "pydefect, finite-size charge corrections, 18 runs: 2 to 5 s each on 4 vCPUs, summing to 53 s.", "Its runs, timed or not, include those on the perfect crystal, and the semilocal search for the defect's structures."]}}